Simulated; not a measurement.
{"formula": "Ba6Lu2W3O18", "space_group": "R-3m", "property": "refractive index and optical absorption", "method": {"name": "r²SCAN by independent particles, moved to HSE06's gap, without excitons, local fields, phonons or spin–orbit coupling", "program": "dft", "known_error": "In our tests on 54 crystals with direct gaps over 1.2 eV, it missed the refractive index measured below the gap by 3% on average, while Abbe numbers were about a quarter too high, and absorption near the edge was often only half the measured."}, "notes": ["If p, d or f levels of W form a band edge, spin–orbit coupling mixes them, which can brighten a weak or forbidden transition, though not one that parity forbids, and can shrink the spread between polarisations.", "r²SCAN puts lutetium's filled 4f level too high, so it may form the valence top here or mix into it, where a real crystal's doesn't.", "The onsets share the error of HSE06's gap. In our tests on 35 oxides of early transition metals to which it gave over 4 eV, HSE06's gap was always wider than the measured one, mostly an edge of absorption, by 1.0 eV on average.", "The remaining notes are on the crystal's structure and ground state.", "In a wide-gap oxide of Ti, V, Nb, Ta, Mo or W, the gap in r²SCAN is typically 0 to 15% below the measured edge of absorption, by our tests.", "With spin–orbit coupling a gap in r²SCAN is usually too narrow, so it needn't be nearer the real one than the gap without."], "caution": "Some of these results are doubtful; see the notes after them.", "structure": {"cell": {"a": 5.856, "c": 42.671}, "sites": [["Ba", "6c", 0, 0, 0.0876], ["Ba", "6c", 0, 0, 0.1875], ["Ba", "6c", 0, 0, 0.3636], ["Lu", "6c", 0, 0, 0.2753], ["W", "3a", 0, 0, 0], ["W", "6c", 0, 0, 0.4486], ["O", "18h", 0.155, 0.845, 0.418], ["O", "18h", 0.1559, 0.8441, 0.9742], ["O", "18h", 0.1582, 0.8418, 0.5304]], "relaxed_in": "r²SCAN", "starting_structure": "a calculated one from the Materials Project"}, "values": {"refractive_index_at_long_wavelengths": 2.09, "electronic_permittivity": 4.39, "refractive_index_at_589_nm": 2.15, "refractive_index_at_589_nm_by_polarisation": {"across c": 2.16, "along c": 2.12}, "birefringence_at_long_wavelengths": 0.045, "birefringence_at_589_nm": 0.048, "abbe_number": 28, "onset_of_direct_absorption_at_1_per_μm_eV": 4.19, "onset_above_band_gap_eV": 0.08, "onset_of_direct_absorption_at_10_per_μm_eV": 4.65, "direct_absorption_at_589_nm_per_μm": 0, "efficiency_of_an_ideal_solar_cell_0.5_μm_thick_by_direct_absorption_percent": 0.0}, "ground_state": {"method": "r²SCAN", "program": "dft", "energy_above_hull_meV_per_atom": 0, "magnetic_order": "none"}, "notes_on_the_results": {"notes": ["Every transition is moved up by 1.03 eV, which makes the least direct gap 4.16 eV, as in HSE06. The band gap in HSE06 is 4.11 eV, and without phonons nothing is absorbed between the two.", "The transition across r²SCAN's least direct gap, at Γ, is weak: its Kane energy 2|p|²/m is 0.15 eV, as a mean over polarisations (0.22 across c and 0.00 along c). That is summed over the 2 transitions within about 0.03 eV of the lowest. The first transition at that point whose mean Kane energy is 1 eV or more lies 1.06 eV higher.", "Some polarisation reaches 1 per μm at 4.18 eV, and at 4.32 eV all of them do, a spread of 0.14 eV. By axis, it is first reached at 4.18 eV across c and 4.32 eV along c.", "Up to 11 eV, the mean ε₂, smoothed, has peaks of 6.8 at 6.3 eV and 5.2 at 8.9 eV.", "Spin–orbit coupling, which is left out, narrows the least direct gap by 0.09 eV, and may move the onsets by as much."]}, "run_times": {"this_property": ["HSE06 single point with band energies (29 atoms, 16 k-points, bands at 4 k-points): 35 s on 16 vCPUs (AMD EPYC).", "r²SCAN single point with independent-particle optics, 2 runs (29 atoms, 49 k-points): 44 s (1 k-point for the optics, 102 empty bands) and 13 min (144 empty bands) on 4 vCPUs (AMD EPYC).", "Together these used 66 vCPU-minutes."]}}